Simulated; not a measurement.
{"formula": "MnFeP2", "space_group": "P2_1/m", "property": "relaxed structure and formation energy", "method": {"name": "r²SCAN", "program": "our DFT code", "known_error": "On magnetic metals in our tests, it missed measured formation enthalpies by 0.08 eV per atom and volumes by 2% on average. Its competing phases and elements may have used any of our builds. Put on one zero, their energies agreed within 0.13 meV per atom in nine of ten, but about one magnetic run in fifty ended in another state."}, "notes": ["A learned potential took the relaxation's first steps, and DFT finished it. No distortion of lower symmetry was looked for, except any that an order of spins or orbitals brings, so the crystal may be unstable against one.", "The hull is built from a list of measured and predicted phases of these elements, in the same method. Most of those were relaxed by a learned potential and then loosely by DFT, which in a few left the potential's cell as it was.", "In our tests the cohesive energies of 22 transition metals missed by 0.4 eV per atom on average, and a compound carries its elements' errors in proportion.", "The states at the Fermi level are averaged over about 0.1 eV.", "A label such as P1 counts that element's sites, in the structure's order.", "r²SCAN puts the magnetic metals Cr, Fe and Co too low in energy beside many of their compounds, so one that has been made can seem unstable, most of all where that element is among its competing phases. In our tests, the formation energies of CoSb, Co₂P, Zr₂Co, HfCo₂, FeGe, FeSi and Cr₃Si lay about 0.1 to 0.2 eV per atom above measured ones, but those of Pt's alloys with Cr or Fe (CrPt₃, FePt, FePt₃ and Fe₃Pt) lay about as far below.", "r²SCAN can give a metal moments that are too large, or that the real one lacks, and can choose the wrong order."], "structure": {"cell": {"a": 5.193, "b": 3.145, "c": 5.798, "beta": 90.3}, "sites": [["Mn", "2e", 0.0032, 0.25, 0.1955], ["Fe", "2e", 0.5053, 0.25, 0.2989], ["P", "2e", 0.1944, 0.25, 0.5683], ["P", "2e", 0.6844, 0.25, 0.9288]], "relaxed_in": "r²SCAN", "before_relaxation": {"source": "a calculated one from the Open Quantum Materials Database", "space_group": "P2_1/m", "cell": {"a": 5.207, "b": 2.988, "c": 5.805, "beta": 90.08}, "sites": [["Mn", "2e", 0.0034, 0.25, 0.1979], ["Fe", "2e", 0.5031, 0.25, 0.2984], ["P", "2e", 0.1899, 0.25, 0.5621], ["P", "2e", 0.6896, 0.25, 0.9339]]}}, "values": {"formation_energy_eV_per_atom": -0.486, "energy_above_hull_meV_per_atom": 18, "cohesive_energy_eV_per_atom": 4.15, "band_gap_eV": 0.0, "states_at_fermi_level_per_eV_per_atom": 0.3, "unenhanced_sommerfeld_coefficient_mJ_per_K2_per_mol_of_atoms": 0.71, "density_g_per_cm3": 6.06, "volume_Å3_per_atom": 11.83, "magnetic_order": "antiferromagnetic", "kind_of_order_is_decided_in_this_method": true, "net_moment_μB_per_formula_unit": 0.0, "dimensions_of_bonding": 3, "is_polar": false, "nearest_neighbours_Å": {"Fe–P": 2.25, "Mn–P": 2.26}, "neighbours": {"Mn": "6 P (1 at 2.26, 2 at 2.33 and 3 at 2.37 Å), 2 Fe at 2.66 and 2.67 Å and 2 Mn at 2.76 Å [MnP₆ octahedron, angles 69 to 107°]", "Fe": "6 P (1 at 2.25, 2 at 2.27 and 3 at 2.34 Å), 2 Mn at 2.66 and 2.67 Å and 2 Fe at 2.81 Å [FeP₆ octahedron, angles 69 to 105°]", "P1": "3 Fe (1 at 2.25 and 2 at 2.34 Å), 3 Mn (2 at 2.33 and 1 at 2.37 Å) and 2 P at 2.68 Å", "P2": "3 Mn (1 at 2.26 and 2 at 2.37 Å), 3 Fe (2 at 2.27 and 1 at 2.34 Å) and 2 P at 2.62 Å"}, "lowest_mixture_of_other_formulas": [{"formula": "FeP", "space_group": "Pnma", "share_of_atoms": 0.5, "formation_energy_eV_per_atom": -0.45, "structure_is_from": "the Materials Project"}, {"formula": "MnP", "space_group": "Pnma", "share_of_atoms": 0.5, "formation_energy_eV_per_atom": -0.558, "structure_is_from": "the Materials Project"}], "energy_above_that_mixture_meV_per_atom": 18}, "repeats": [{"of": "relaxation and ground state", "report": ["VASP relaxed MnFeP₂ again in r²SCAN, from our DFT code's structure but with its own starting spins, with VASP's own PAW files and energies of the elements. Our DFT code's values are in brackets.", "It has space group P2_1/m, with a = 5.195 Å (5.193 Å), b = 3.147 Å (3.145 Å), c = 5.799 Å (5.798 Å), β = 90.34° (90.30°), and no atom shifted by more than 0.004 Å within the cell.", "Formation energy: −0.479 eV per atom (−0.486).", "Volume: 11.85 Å³ per atom (11.83).", "Gap: 0.00 eV (0.00).", "Net moment: 0.00 μB per formula unit (0.00).", "Largest site moment: 2.19 μB (2.16).", "Magnetism: antiferromagnetic, with no net moment. Spins are opposed in half of the Fe–Mn pairs at 2.67 Å and in none of the Mn–Mn pairs at 2.76 Å. The spins form (101) layers 1.5 to 2.3 Å apart, two up and two down. The moments within atomic spheres, whose radii are about 0.4 of each atom's shortest bond and so grow with it, are Mn ±2.19, Fe ±1.15, P2 ±0.06 μB.", "This is the lowest state found from 40 collinear starts. On one structure close to the final one, rougher runs with fewer k-points give the states these energies in meV per Mn or Fe atom, by the share of pairs that are opposed: this order (half of Fe–Mn at 2.67 Å, none of Mn–Mn at 2.76 Å and none of Fe–Fe at 2.81 Å), −88; none of Fe–Mn at 2.67 Å, none of Mn–Mn at 2.76 Å and all of Fe–Fe at 2.81 Å (0.8 μB on Fe), −52; Fe opposed to Mn (all of Fe–Mn at 2.67 Å, none of Mn–Mn at 2.76 Å and none of Fe–Fe at 2.81 Å) (0.9 μB on Fe), −32; parallel (0.7 μB on Fe), 0. With each relaxed and with the full k-points, this state lies 57 meV per Mn or Fe atom below parallel spins. The list leaves out further states, from −12.2 up."], "run_times": {"this_calculation": ["The learned potential PET-OMat, finite-difference Hessian to precondition DFT's relaxation, 10 runs: from 8 s to 11 s (both of those: 8 atoms) on 4 vCPUs, summing to 91 s."]}}], "notes_on_the_results": {"notes": ["Through its 6 P, Mn shares faces with 2 Fe, edges with 6 Mn, and corners with 12 Fe. Through its 6 P, Fe shares faces with 2 Mn, edges with 6 Fe, and corners with 12 Mn.", "The formation energy is relative to antiferromagnetic δ-Mn (lower in r²SCAN than its usual form), ferromagnetic bcc Fe and black P (measured enthalpies usually start from red P or else from white P, which lies higher).", "Another structure of this formula, one from the Materials Project in space group Pmc2_1, lies 14 meV per atom below the crystal. That structure has a formation energy of −0.499 eV per atom and 11.9 Å³ per atom, and is listed with 8 atoms in its primitive cell. On its own mesh of k-points, that structure's gap is zero in r²SCAN (a full calculation may find another magnetic order, and a gap that differs by about 1 eV)."]}, "run_times": {"relaxation_and_ground_state": ["The learned potential PET-OMat, first guess at the structure, which DFT may not use (8 atoms): 10 s on 4 vCPUs (AMD EPYC).", "Our DFT code, r²SCAN single point, 3 runs (8 atoms): from 9 s (90 k-points, spin-polarised) to 16 s (96 k-points, spin-polarised) on 4 vCPUs (Intel Xeon), summing to 36 s.", "Our DFT code, r²SCAN single point, 37 runs (spin-polarised): from 8 s to 41 s (both of those: 16 atoms, 240 k-points, light settings) on 16 vCPUs, summing to 11 min.", "Our DFT code, r²SCAN relaxation, 7 runs (spin-polarised): from 19 s (8 atoms, 420 k-points, 9 steps) to 79 s (16 atoms, 192 k-points, 10 steps) on 16 vCPUs, summing to 3.9 min.", "Our DFT code, r²SCAN single point with band energies (16 atoms, 450 k-points, bands at 336 k-points, spin-polarised): 26 s on 16 vCPUs (AMD EPYC).", "Together these used 4.3 vCPU-hours."]}}